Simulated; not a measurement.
{"formula": "Ca3RuN3", "space_group": "P6_3/m", "property": "magnetic ground state among collinear orders", "method": {"name": "r²SCAN", "program": "dft", "known_error": "On metals with no moment on V to Ni or in an f shell in our tests, it told rightly whether a magnet has a net moment or is an antiferromagnet in 4 of 7, gave moments to 7 of 18 that have no magnetic order, and made weak magnets' moments several times too large. Its competing phases and elements may have used one too. Put on one zero, their energies agreed within 0.13 meV per atom in nine of ten, but about one magnetic run in fifty ended in another state."}, "notes": ["The moments are spins alone, and a site's is that within a sphere whose radius is about 0.4 of its atom's shortest bond.", "r²SCAN can give a metal moments that are too large, or that the real one lacks, and can choose the wrong order."], "caution": "Some of these results are doubtful; see the notes after them.", "values": {"magnetic_order": "antiferromagnetic", "kind_of_order_is_decided_in_this_method": true, "net_moment_μB_per_formula_unit": 0.0, "site_moments_μB": {"Ru": [0.53, -0.53], "N": [0.15, -0.15, 0.04, -0.04]}, "list_of_orders_from_another_structure_or_filling": [{"order": "spins opposed in half of the Ru–Ru pairs at 4.90 Å and none at 7.33 Å", "energy_meV_per_magnetic_atom": -16.0}, {"order": "spins opposed in half of the Ru–Ru pairs at 4.90 Å and 2/3 at 7.33 Å", "energy_meV_per_magnetic_atom": -12.4}, {"order": "spins opposed in all of the Ru–Ru pairs at 4.90 Å and none at 7.33 Å", "energy_meV_per_magnetic_atom": -0.5}, {"order": "parallel spins", "energy_meV_per_magnetic_atom": 0}, {"order": "the ground state's order (spins opposed in 2/3 of the Ru–Ru pairs at 4.90 Å and 2/3 at 7.33 Å)", "energy_meV_per_magnetic_atom": 0.3}]}, "structure": {"cell": {"a": 7.323, "c": 4.96}, "sites": [["Ca", "6h", 0.36, 0.097, 0.25], ["Ru", "2c", "1/3", "2/3", 0.25], ["N", "6h", 0.104, 0.7126, 0.25]], "relaxed_in": "r²SCAN", "starting_structure": "a calculated one, made by putting other elements into a structure from the Materials Project or the Crystallography Open Database and relaxing it with the learned potential PET-OMat"}, "ground_state": {"method": "r²SCAN", "program": "dft", "energy_above_hull_meV_per_atom": 63}, "notes_on_the_results": {"notes": ["By their coarse meshes of k-points, the list's energies can be several meV off.", "The runs in the list of orders had another structure, spin state or filling of the orbitals than the ground state, so their energies don't measure the coupling of its spins.", "The crystal lies 63 meV per atom above another structure of this formula, one from Alexandria in space group Cmcm.", "Spins are opposed in 2/3 of the Ru–Ru pairs at 4.90 Å and in none at 4.96 Å. The spins form alternating (110) layers, 3.7 Å apart.", "This is the lowest state found from nine collinear starts. The list's distances and energies, per Ru, are from rougher runs with fewer k-points, on the structure to which parallel spins first relaxed. With the two compared states relaxed and with the full k-points, this state lies 16.5 meV per Ru below parallel spins. The order that is lowest in the list ends 20 meV per Ru above this one. The list leaves out further states, from +10.8 up.", "Parallel spins gain 22 meV per Ru on leaving the crystal's symmetry, under which the electrons share a degenerate level's orbitals equally. That comes from filling some of those orbitals rather than others, together with the distortion, and mostly from the filling if the atoms hardly move. The comparison of the orders allows for it.", "In its magnetic order, a distortion strains the crystal by up to 0.4% and shifts atoms by up to 0.07 Å, which is averaged out in the structure that is given. Before that averaging, Ru has 3 N (2 at 1.85 and 1 at 1.91 Å).", "The ground state leaves out spin–orbit coupling, which is strong on Ru, and can change or remove the moments, and with them the order and any gap."]}}